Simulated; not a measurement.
{"material": "amorphous SiO₂/largely crystalline HfO₂ with an oxide layer of 75% Tc and 25% Be", "family": "dipole layers between amorphous silica and largely crystalline hafnia", "design": {"dopant": "Be", "codopant": "Tc", "share": 75}, "added_cations_1e14_per_cm2": {"Be": 1.81, "Tc": 5.44}, "method": "Learned potentials made this structure. NEP89 quenched the two films, and PET-MAD relaxed them, and then, with every mass set to 25 u, melted the middle of the stack at 5000 K, held it at 3200 K for 4.5 ps, cooled it to 1400 K in 9 ps and then to 100 K, and relaxed it. r²SCAN at 500 eV (PAW, Γ point, dipole correction) then relaxed it for up to 12 steps, towards 0.12 eV/Å. Atoms tagged 0 stayed where the potentials put them, and those tagged 2 moved as one body. The undoped stacks' and crystalline oxides' values were calculated beforehand in the DFT code, with the same PAW files. A threshold shift is the vacuum step of a blank, which is the same stack with a layer of HfO₂, less this stack's. In trials with Tc alone, no chain of bonds joined the silica to the hafnia in 8 of 11 cells. The shift of such a cell is that of two separate faces with the oxide between them, and not of a bonded gate stack.", "check_against_measurements": "This method missed its check: for six elements, differences between mean shifts were 0.32 V off, where 0.25 was allowed and predicting no change gives 0.44. That supports a large change's direction, and not its size. The other quantities are unchecked. No measured shift was compared for Be. No measured shift was compared for Tc.", "limits": "There is no silicon channel, gate metal or fixed charge, and the layer was put at the interface by hand. The potentials have no explicit long-range electrostatics. PET-MAD's energies favour large dipoles more than r²SCAN's do, so it probably exaggerates differences between layers. The slab's free faces can set its gap. The melt's height is fixed by an assumed volume for each oxide, which the added thickness mostly repeats.", "note": "This is one small glass. Its step scatters from glass to glass by 0.6 to 1.2 V, depending on the layer, so only the mean of many is a prediction. A state's shares are as the DFT code divides it among the atoms, and another division would give other shares.", "zero_of_the_shifts": "The blank only adds HfO₂ to HfO₂, which should shift nothing, yet its vacuum step lies 0.26 ± 0.05 V from that of the stack with no layer, for an unknown cause. So the zero of these shifts is unsure by about that much, and those from the blank were mostly more negative than the measured ones.", "r2SCAN": {"vacuum_step_hafnia_less_silica_eV": -1.147, "slab_gap_eV": 2.151, "highest_filled_state_shares": {"Si": 0.0, "O": 0.95, "Hf": 0.05, "Tc": 0.0, "Be": 0.0}, "lowest_empty_state_shares": {"Si": 0.0, "O": 0.48, "Hf": 0.01, "Tc": 0.49, "Be": 0.01}, "threshold_shift_V": -0.381, "largest_force_left_eV_per_angstrom": 0.115, "dopants": {"Be": {"effective_coordination_number": 3.28, "oxygen_bond_angstrom": 1.575, "share_of_its_oxygens_on_Si": 0.14, "share_of_its_oxygens_on_Hf": 0.29}, "Tc": {"effective_coordination_number": 3.95, "oxygen_bond_angstrom": 1.719, "share_of_its_oxygens_on_Si": 0.0, "share_of_its_oxygens_on_Hf": 0.4}}, "Si_O_Si_bridges": 47, "oxygens_on_one_Si": 2, "O_O_bonds": 0}, "structure_from_the_learned_potentials": {"cell_angstrom": [10.5, 10.5, 31.0], "elements": "Si O O O O O O O O O Si O Si O O Si Si Si O O O O Si O O O O O Si O O Si O O O Si Si O O O O O O O O Si O Si O O Si Si Si O Si Si Si Si O O Si O O Si O O O Si O O Si O O O Hf Hf Hf O O Hf Hf O O O O Hf O O O Hf O O Hf O O O Hf O O Hf Hf Hf O Hf O O O O Hf O Hf O O O Hf Hf O O O O Hf O Hf O Hf O O O O Hf O O O O O O O Hf O O O O Hf Hf Tc O O O Tc O O O O O Tc Tc O O O O O O O Be Tc O O Be Tc O O O O O O", "tags": "1011111110001011000010010010010011111100010010001011111110001100110001112112111111112222111212121212212112212222211121222121221212221121112112221111111111111111111111111111111", "positions_angstrom": [[6.733, 4.318, 11.413], [1.604, 3.578, 8.512], [8.831, 1.622, 9.644], [0.987, 2.848, 10.935], [7.501, 5.644, 11.921], [8.164, 9.599, 9.587], [7.326, 0.46, 11.616], [6.081, 4.651, 9.955], [5.631, 9.298, 10.356], [5.848, 6.997, 8.875], [1.526, 3.075, 6.979], [8.261, 9.441, 5.248], [8.403, 1.636, 11.22], [1.726, 1.472, 6.914], [9.86, 6.718, 11.784], [0.47, 7.918, 11.774], [8.939, 3.014, 5.894], [4.393, 4.19, 6.921], [9.164, 0.213, 7.371], [5.529, 4.785, 5.863], [4.041, 0.854, 10.522], [5.599, 0.946, 6.076], [9.341, 0.075, 5.753], [10.449, 8.9, 12.932], [7.541, 5.536, 7.432], [2.897, 3.779, 6.315], [4.184, 10.071, 12.8], [0.413, 10.182, 5.492], [8.28, 0.438, 8.691], [1.982, 7.352, 12.133], [4.138, 5.215, 8.154], [7.196, 8.347, 5.88], [1.625, 5.366, 10.454], [7.662, 8.246, 11.71], [0.888, 0.478, 9.771], [0.734, 1.276, 11.195], [1.443, 9.497, 9.372], [5.486, 4.011, 12.368], [1.435, 9.415, 7.731], [3.192, 10.084, 5.843], [8.231, 4.339, 5.191], [9.794, 1.244, 11.957], [5.116, 2.912, 7.617], [6.744, 0.899, 8.406], [8.373, 6.718, 9.63], [7.1, 5.345, 5.873], [7.702, 2.66, 6.918], [7.386, 6.855, 8.376], [2.955, 9.139, 9.863], [7.171, 6.848, 5.192], [1.914, 3.818, 10.053], [4.977, 5.752, 9.436], [3.487, 0.799, 12.079], [7.768, 3.083, 11.501], [4.333, 9.986, 9.679], [8.35, 6.827, 11.239], [7.141, 9.528, 10.853], [1.708, 10.411, 6.475], [7.702, 8.119, 7.41], [9.097, 1.572, 5.102], [3.936, 3.671, 12.12], [3.067, 4.954, 12.655], [4.488, 10.1, 8.072], [6.295, 1.896, 7.215], [0.518, 8.479, 10.239], [1.866, 0.609, 12.125], [5.653, 8.899, 5.898], [4.717, 10.113, 6.463], [10.487, 3.394, 6.405], [3.47, 3.563, 10.534], [2.692, 6.043, 11.486], [4.052, 6.346, 10.634], [4.736, 5.977, 25.897], [1.15, 5.927, 22.269], [7.55, 7.79, 21.74], [6.175, 9.48, 24.371], [0.115, 9.594, 20.338], [9.442, 1.012, 20.97], [3.859, 4.542, 19.777], [0.248, 7.144, 17.483], [2.407, 7.637, 21.756], [1.1, 9.477, 22.191], [6.856, 2.431, 22.154], [9.333, 3.856, 20.883], [2.295, 5.979, 25.846], [0.925, 2.48, 24.366], [9.987, 9.479, 25.897], [5.06, 0.73, 24.08], [6.472, 4.578, 20.154], [7.578, 4.315, 21.707], [1.399, 0.775, 20.181], [10.309, 7.73, 24.083], [5.227, 6.054, 20.555], [5.062, 7.728, 24.084], [3.676, 5.954, 21.942], [10.311, 4.23, 24.081], [9.246, 8.704, 14.525], [2.295, 2.48, 25.839], [6.453, 7.523, 20.172], [8.841, 4.228, 25.474], [6.178, 2.479, 24.376], [0.188, 2.459, 20.333], [9.987, 5.979, 25.897], [7.611, 0.628, 21.691], [8.808, 6.178, 21.705], [5.061, 4.228, 24.083], [2.336, 0.727, 23.884], [5.336, 9.352, 18.599], [0.926, 5.98, 24.371], [2.295, 9.483, 25.844], [3.588, 4.227, 25.472], [7.546, 2.482, 25.853], [7.589, 4.225, 23.89], [1.336, 4.23, 20.249], [2.648, 4.18, 21.82], [10.374, 5.736, 20.574], [7.588, 0.735, 23.89], [2.645, 9.582, 18.614], [7.588, 7.729, 23.889], [4.736, 9.478, 25.895], [3.589, 0.728, 25.469], [6.163, 5.667, 14.73], [6.175, 5.978, 24.373], [6.975, 0.58, 19.737], [3.59, 7.728, 25.473], [7.545, 9.483, 25.844], [8.368, 3.884, 16.523], [2.338, 4.231, 23.885], [8.839, 9.128, 21.064], [8.84, 7.729, 25.473], [9.989, 2.478, 25.894], [10.309, 0.729, 24.079], [1.94, 5.999, 18.215], [6.562, 0.959, 16.93], [4.736, 2.477, 25.898], [6.326, 5.989, 22.298], [1.174, 2.479, 22.207], [2.709, 0.86, 21.785], [7.546, 5.98, 25.846], [0.898, 7.65, 20.36], [6.502, 9.529, 22.28], [2.338, 7.729, 23.889], [0.926, 9.479, 24.369], [8.841, 0.729, 25.474], [4.008, 9.454, 19.611], [0.376, 5.072, 16.442], [10.492, 2.485, 15.571], [2.453, 3.203, 17.657], [3.069, 4.675, 18.187], [2.149, 7.985, 16.697], [5.414, 7.537, 16.519], [3.748, 7.606, 20.038], [3.542, 9.395, 21.602], [10.447, 9.049, 18.238], [7.477, 0.152, 18.076], [2.442, 9.605, 16.139], [7.221, 8.264, 14.508], [9.886, 7.368, 15.73], [9.518, 10.107, 15.714], [4.281, 5.107, 17.118], [10.323, 2.968, 18.362], [2.282, 9.365, 14.419], [7.635, 9.032, 17.664], [10.157, 10.239, 17.128], [10.009, 3.599, 16.726], [3.724, 2.549, 21.903], [4.389, 7.688, 13.929], [3.553, 8.958, 13.526], [5.799, 7.281, 14.915], [9.693, 6.159, 18.777], [4.018, 10.145, 16.316], [1.276, 0.256, 16.686], [9.133, 0.736, 18.008], [4.175, 0.615, 20.182], [3.718, 2.237, 12.804]]}, "structure_after_r2SCAN": {"cell_angstrom": [10.5, 10.5, 31.0], "elements": "Si O O O O O O O O O Si O Si O O Si Si Si O O O O Si O O O O O Si O O Si O O O Si Si O O O O O O O O Si O Si O O Si Si Si O Si Si Si Si O O Si O O Si O O O Si O O Si O O O Hf Hf Hf O O Hf Hf O O O O Hf O O O Hf O O Hf O O O Hf O O Hf Hf Hf O Hf O O O O Hf O Hf O O O Hf Hf O O O O Hf O Hf O Hf O O O O Hf O O O O O O O Hf O O O O Hf Hf Tc O O O Tc O O O O O Tc Tc O O O O O O O Be Tc O O Be Tc O O O O O O", "tags": "1011111110001011000010010010010011111100010010001011111110001100110001112112111111112222111212121212212112212222211121222121221212221121112112221111111111111111111111111111111", "positions_angstrom": [[6.769, 4.321, 11.395], [1.604, 3.578, 8.512], [8.85, 1.622, 9.63], [1.037, 2.83, 10.957], [7.523, 5.652, 11.907], [8.17, 9.603, 9.59], [7.334, 0.486, 11.593], [6.103, 4.648, 9.94], [5.636, 9.31, 10.353], [5.848, 6.997, 8.875], [1.526, 3.075, 6.979], [8.261, 9.441, 5.248], [8.433, 1.639, 11.209], [1.726, 1.472, 6.914], [9.865, 6.77, 11.801], [0.527, 7.919, 11.825], [8.939, 3.014, 5.894], [4.393, 4.19, 6.921], [9.164, 0.213, 7.371], [5.529, 4.785, 5.863], [4.038, 0.858, 10.508], [5.599, 0.946, 6.076], [9.341, 0.075, 5.753], [10.644, 8.823, 13.1], [7.541, 5.536, 7.432], [2.897, 3.779, 6.315], [4.308, 10.146, 12.802], [0.413, 10.182, 5.492], [8.28, 0.438, 8.691], [2.017, 7.308, 12.126], [4.138, 5.215, 8.154], [7.196, 8.347, 5.88], [1.643, 5.344, 10.448], [7.637, 8.254, 11.712], [0.923, 0.494, 9.762], [0.772, 1.258, 11.202], [1.455, 9.501, 9.378], [5.523, 3.982, 12.344], [1.435, 9.415, 7.731], [3.192, 10.084, 5.843], [8.231, 4.339, 5.191], [9.822, 1.227, 11.942], [5.116, 2.912, 7.617], [6.744, 0.899, 8.406], [8.379, 6.734, 9.631], [7.1, 5.345, 5.873], [7.702, 2.66, 6.918], [7.386, 6.855, 8.376], [2.965, 9.13, 9.86], [7.171, 6.848, 5.192], [1.937, 3.8, 10.05], [4.992, 5.743, 9.429], [3.512, 0.806, 12.073], [7.823, 3.101, 11.477], [4.337, 9.985, 9.676], [8.358, 6.859, 11.246], [7.143, 9.542, 10.856], [1.708, 10.411, 6.475], [7.702, 8.119, 7.41], [9.097, 1.572, 5.102], [3.967, 3.666, 12.103], [3.109, 4.946, 12.644], [4.488, 10.1, 8.072], [6.295, 1.896, 7.215], [0.53, 8.528, 10.306], [1.897, 0.568, 12.128], [5.653, 8.899, 5.898], [4.717, 10.113, 6.463], [10.487, 3.394, 6.405], [3.501, 3.562, 10.514], [2.716, 6.021, 11.47], [4.073, 6.336, 10.625], [5.509, 5.592, 26.198], [1.905, 5.539, 22.568], [8.289, 7.408, 22.039], [6.948, 9.095, 24.672], [0.853, 9.215, 20.646], [10.181, 0.643, 21.277], [4.604, 4.26, 19.881], [0.902, 6.784, 17.707], [3.167, 7.252, 22.05], [1.867, 9.11, 22.489], [7.616, 2.048, 22.467], [10.081, 3.486, 21.174], [3.067, 5.594, 26.147], [1.697, 2.094, 24.666], [10.76, 9.094, 26.198], [5.833, 0.345, 24.38], [7.225, 4.18, 20.449], [8.33, 3.933, 22.005], [2.123, 0.402, 20.468], [11.082, 7.344, 24.384], [5.989, 5.66, 20.822], [5.834, 7.343, 24.385], [4.427, 5.543, 22.198], [11.083, 3.845, 24.382], [9.814, 8.491, 14.889], [3.067, 2.094, 26.14], [7.182, 7.156, 20.471], [9.613, 3.842, 25.775], [6.95, 2.094, 24.677], [0.917, 2.09, 20.613], [10.76, 5.593, 26.198], [8.365, 0.242, 22.016], [9.552, 5.798, 21.995], [5.833, 3.843, 24.384], [3.109, 0.342, 24.185], [6.039, 9.019, 18.83], [1.698, 5.595, 24.672], [3.067, 9.098, 26.145], [4.361, 3.841, 25.773], [8.318, 2.096, 26.154], [8.361, 3.839, 24.191], [2.081, 3.859, 20.519], [3.368, 3.798, 22.114], [11.122, 5.366, 20.868], [8.361, 0.349, 24.191], [3.325, 9.147, 18.949], [8.36, 7.344, 24.19], [5.508, 9.093, 26.196], [4.361, 0.342, 25.77], [6.449, 5.668, 14.67], [6.947, 5.592, 24.674], [7.629, 0.16, 20.094], [4.362, 7.342, 25.774], [8.318, 9.097, 26.145], [8.871, 3.549, 17.047], [3.111, 3.845, 24.186], [9.581, 8.753, 21.382], [9.612, 7.343, 25.774], [10.761, 2.092, 26.195], [11.082, 0.343, 24.38], [2.669, 5.675, 18.328], [7.262, 0.465, 17.248], [5.508, 2.091, 26.199], [7.066, 5.605, 22.587], [1.91, 2.104, 22.495], [3.434, 0.479, 22.064], [8.318, 5.595, 26.147], [1.653, 7.275, 20.688], [7.252, 9.141, 22.592], [3.11, 7.343, 24.19], [1.698, 9.094, 24.67], [9.614, 0.343, 25.775], [4.734, 9.062, 19.891], [0.881, 4.724, 16.715], [10.877, 2.162, 15.843], [3.135, 2.892, 17.845], [3.816, 4.357, 18.298], [2.711, 7.802, 16.852], [5.894, 7.31, 16.718], [4.489, 7.228, 20.32], [4.297, 9.019, 21.891], [11.132, 8.66, 18.564], [8.123, -0.322, 18.448], [3.007, 9.469, 16.482], [7.762, 8.156, 14.817], [10.499, 7.068, 15.97], [10.234, 9.818, 16.114], [4.992, 4.727, 17.17], [11.008, 2.591, 18.633], [2.724, 9.466, 14.75], [8.376, 8.563, 18.049], [10.809, 9.9, 17.55], [10.52, 3.257, 17.058], [4.453, 2.179, 22.158], [4.899, 7.955, 14.187], [3.943, 9.141, 13.781], [6.253, 7.266, 15.091], [10.436, 5.826, 19.084], [4.611, 9.924, 16.642], [1.906, 0.06, 17.232], [9.768, 0.315, 18.45], [4.842, 0.242, 20.424], [3.703, 2.25, 12.794]]}, "run_times": ["melt and quench of 2 cells with the learned potential PET-MAD, 64 runs (175 atoms): 2,237 to 7,540 s each on 4 vCPUs (AMD EPYC, Intel Xeon).", "r²SCAN relaxation, 126 runs (175 atoms): 213 to 1,659 s each on 16 vCPUs (AMD EPYC, Intel Xeon).", "HSE06 single point, 3 runs (175 atoms): 982 to 1,616 s each on 16 vCPUs (AMD EPYC, Intel Xeon)."]}